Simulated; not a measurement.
{"formula": "Y5PtS4", "space_group": "I4/mmm", "property": "optical response and colour of a metal", "method": {"name": "r²SCAN", "program": "dft", "known_error": "In our tests on 21 metals, its reflectance near 633 nm missed the measured one by 4 percentage points in the median, but by 19 to 28 in copper, TiN and AuAl₂, and in an earlier test by 38 in VN."}, "notes": ["The spectrum is that of independent particles, without local fields or spin–orbit coupling. The free electrons' damping isn't calculated, but taken as 0.1 eV. The transitions between bands are smeared by 0.1 eV, and their lifetimes, which would smooth peaks and dips, are left out.", "A reflectance is a flat surface's at normal incidence, and the colour is that of its mirror reflection in daylight. They and ε are means over polarisations. The film is free-standing and has that mean ε, and the sunlight is AM1.5G. The sphere is far smaller than the wavelength, and a value for a range is a mean over photon energy. The dip is the lowest clear local minimum from 390 to 750 nm, and its place is only rough.", "The lowest plasmon is taken as the first energy at which ε₁ rises through zero with an ε₂ under 2, or under 5 if that zero is sharp. The strongest peak of energy loss can lie far higher. Over 8 eV ε₁ often grazes zero, so the plasmon can be many eV wide, and another zero could have counted. Its energy hasn't been tested against measurement."], "values": {"unscreened_plasma_energy_of_free_electrons_eV": 4.23, "least_unscreened_plasma_energy_over_polarisations_eV": 3.26, "polarisation_of_plasmon_and_onset": "across c", "lowest_plasmon_eV": 13.22, "interband_onset_eV": null, "reflectance_percent": {"450 nm": 19, "550 nm": 40, "633 nm": 57, "650 nm": 60}, "permittivity_at_633_nm": {"ε1": -4.3, "ε2": 4.5}, "dip_in_reflectance": {"wavelength_nm": 440, "reflectance_percent": 18}, "interband_ε2": {"0.5 eV": 63, "0.75 eV": 37, "1 eV": 19, "1.25 eV": 11, "1.5 eV": 7.1, "2 eV": 4.2, "3 eV": 3.6, "5 eV": 4.7}, "plasmonic_quality_−ε1/ε2_at_633_nm": 0.95, "colour_CIELAB": {"L*": 70, "a*": 9, "b*": 30, "C*": 31}, "sunlight_absorbed_by_an_opaque_piece_percent": 41, "daylight_through_a_10_nm_film_percent": 66, "width_of_hyperbolic_range_eV": 0.0, "absorption_of_a_small_sphere_in_water_um2_per_um3": {"400 to 700 nm": 37, "700 to 1350 nm": 8.6}, "mean_interband_ε2_from_800_to_2500_nm": 24}, "structure": {"cell": {"a": 3.933, "c": 28.367}, "sites": [["Y", "2a", 0, 0, 0], ["Y", "4e", 0, 0, 0.2026], ["Y", "4e", 0, 0, 0.399], ["Pt", "2b", 0, 0, 0.5], ["S", "4e", 0, 0, 0.105], ["S", "4e", 0, 0, 0.3009]], "relaxed_in": "r²SCAN", "starting_structure": "a calculated one from the Alexandria database"}, "ground_state": {"method": "r²SCAN", "program": "dft", "energy_above_hull_meV_per_atom": 38, "magnetic_order": "none"}, "notes_on_the_results": {"notes": ["The free electrons' plasma energy is 4.23 eV (4.6 across c and 3.3 along c). The plasmon is given for light polarised across c, where the crystal conducts best. That polarisation's ε₁ first rises through zero at 2.41 eV, but with an ε₂ of 2.9 that is too damped to count as a plasmon. With such a loss a zero counts only if its width is under a fifth of its energy, and this one's width is 0.63 eV. The lowest zero that is sharp, or has little loss, is the plasmon at 13.22 eV.", "Up to 8 eV, the mean ε₂ of the transitions between bands has a local peak of 5.6 at 4.3 eV. For light polarised across c, the ε₂ of the transitions between bands is already over 1 at 0.3 eV, the lowest energy that is looked at, so no onset is given. A clear window, in which it stays under 1 just above the plasmon, is looked for only where the plasmon lies under 5 eV.", "At 633 nm, depending on the polarisation, it reflects 55% across c and 60% along c, a contrast of 5 points.", "Between 0.5 and 5 eV, a small sphere of it in water absorbs with its most prominent peak at 2.16 eV, where its cross-section for each volume is 54 μm² per μm³ and ε is −2.2 + 3.6i for the polarisation that absorbs most. The sphere's plasmon needs ε₁ near −3.5 and a small ε₂.", "From 2.41 eV to 2.77 eV, ε₁ is negative for one polarisation and positive for another, and that is the widest of several such stretches. But to count as hyperbolic it has to be larger in size than ε₂ in both, and no such range is 0.05 eV wide. Within that stretch it comes nearest at 2.57 eV, where ε is 1.1 + 3.2i across c and −1.4 + 3.9i along c."]}, "run_times": {"this_property": ["r²SCAN single point with independent-particle optics (10 atoms, 256 k-points, 128-point k-mesh for the optics, 144 bands, k·p interpolation between the k-points): 82 s on 4 vCPUs (AMD EPYC)."]}}